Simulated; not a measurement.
{"formula": "Sc3CuGa5", "space_group": "P-62m", "property": "relaxed structure and formation energy", "method": {"name": "r²SCAN", "program": "dft", "known_error": "On alloys and other crystals with few anions or none in our tests, it missed measured formation enthalpies by 0.05 eV per atom and volumes by 1.5% on average. Its competing phases and elements may have used one too. Put on one zero, their energies agreed within 0.13 meV per atom in nine of ten, but about one magnetic run in fifty ended in another state."}, "notes": ["A learned potential took the relaxation's first steps, and DFT finished it. No distortion of lower symmetry was looked for, except any that an order of spins or orbitals brings, so the crystal may be unstable against one.", "The hull is built from a list of measured and predicted phases of these elements, in the same method. Most of those were relaxed by a learned potential and then loosely by DFT, which in a few left the potential's cell as it was.", "In our tests the cohesive energies of 22 transition metals missed by 0.4 eV per atom on average, and a compound carries its elements' errors in proportion.", "The states at the Fermi level are averaged over about 0.1 eV.", "A label such as Ga1 counts that element's sites, in the structure's order.", "The formation energy is relative to hcp Sc (ferromagnetic in r²SCAN, unlike the real metal; the moments lower it by about 40 meV per atom), fcc Cu and α-Ga.", "Our list of phases has no other structure of this formula, so none was compared."], "values": {"formation_energy_eV_per_atom": -0.627, "energy_above_hull_meV_per_atom": 0, "cohesive_energy_eV_per_atom": 3.98, "band_gap_eV": 0.0, "states_at_fermi_level_per_eV_per_atom": 0.47, "unenhanced_sommerfeld_coefficient_mJ_per_K2_per_mol_of_atoms": 1.11, "density_g_per_cm3": 5.94, "volume_Å3_per_atom": 16.99, "magnetic_order": "none", "dimensions_of_bonding": 3, "is_polar": false, "nearest_neighbours_Å": {"Ga–Ga": 2.56, "Cu–Ga": 2.57, "Sc–Cu": 2.74}, "neighbours": {"Sc": "1 Cu at 2.74 Å, 10 Ga (4 at 2.83, 2 at 3.04 and 4 at 3.12 Å) and 4 Sc at 3.46 Å", "Cu": "6 Ga at 2.57 Å and 3 Sc at 2.74 Å", "Ga1": "3 Ga at 2.56 Å and 6 Sc at 2.83 Å", "Ga2": "4 Ga (2 at 2.56 and 2 at 2.78 Å), 2 Cu at 2.57 Å and 6 Sc (2 at 3.04 and 4 at 3.12 Å)"}, "lowest_mixture_of_other_formulas": [{"formula": "Sc2CuGa3", "space_group": "P3m1", "share_of_atoms": 0.667, "formation_energy_eV_per_atom": -0.629, "structure_is_by_analogy": true}, {"formula": "ScGa2", "space_group": "Imma", "share_of_atoms": 0.333, "formation_energy_eV_per_atom": -0.624, "structure_is_from": "the Materials Project"}], "energy_above_that_mixture_meV_per_atom": 0}, "structure": {"cell": {"a": 6.627, "c": 4.021}, "sites": [["Sc", "3f", 0.4137, 0, 0], ["Cu", "1a", 0, 0, 0], ["Ga", "2d", "1/3", "2/3", 0.5], ["Ga", "3g", 0.7575, 0, 0.5]], "relaxed_in": "r²SCAN", "before_relaxation": {"source": "a guess, made by putting other elements into another crystal's structure, and relaxing or resizing it with learned potentials", "space_group": "P-62m", "cell": {"a": 6.613, "c": 4.042}, "sites": [["Sc", "3f", 0.4107, 0, 0], ["Cu", "1a", 0, 0, 0], ["Ga", "2d", "1/3", "2/3", 0.5], ["Ga", "3g", 0.7584, 0, 0.5]]}}, "notes_on_the_results": {"notes": ["The relaxed crystal is itself among the listed phases, one built by analogy with a form of Lu₃NiGa₅.", "No lower state came from starting with parallel or opposed spins."]}, "run_times": {"relaxation_and_ground_state": ["The learned potential PET-MAD, first guess at the structure, which DFT may not use (9 atoms): 11 s on 4 vCPUs (AMD EPYC).", "r²SCAN single point, 11 runs: from 10 s (9 atoms, 270 k-points, light settings) to 48 s (18 atoms, 135 k-points, spin-polarised, light settings) on 4 vCPUs (AMD EPYC), summing to 3.8 min.", "r²SCAN single point, 3 runs (18 atoms, spin-polarised, light settings): from 18 s (180 k-points) to 62 s (162 k-points) on 16 vCPUs (AMD EPYC), summing to 1.7 min.", "r²SCAN relaxation (9 atoms, 324 k-points, 4 steps): 33 s on 4 vCPUs (AMD EPYC).", "r²SCAN single point with band energies (9 atoms, 360 k-points, bands at 134 k-points): 35 s on 4 vCPUs (AMD EPYC).", "Together these used 47 vCPU-minutes."]}}